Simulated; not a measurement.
{"formula": "Fr2TlEuF6", "space_group": "Fm-3m", "property": "magnetic ground state among collinear orders", "method": {"name": "r²SCAN", "program": "dft", "known_error": "On compounds whose moments are Eu's in our tests, it told rightly whether a magnet has a net moment or is an antiferromagnet in 40 of 65, gave a net moment to 25 of the 51 antiferromagnets, and gave moments to all 6 that have no magnetic order."}, "notes": ["The moments are spins alone, and a site's is that within a sphere whose radius is about 0.4 of its atom's shortest bond.", "The values with spin–orbit coupling rest on a further run, with no atom moved and the spins started along c. All the others leave it out.", "Nearly all the compounds of Fr from which the hull is built are copies of like elements' compounds, so a missing competing phase is likelier than usual.", "r²SCAN puts Eu's filled 4f levels too high, which narrows the gap of a compound of divalent Eu or closes it, and its volume can be 5% too small. It also binds trivalent Eu too weakly, by about 0.6 eV for each Eu atom beyond its usual error, in our test against measurement.", "Beside the open 4f shell of trivalent Ce, Eu or Yb, the gap in r²SCAN usually opens at the 4f levels, and was 4 to 8 times too narrow in our tests on five oxides."], "caution": "Some of these results are doubtful; see the notes after them.", "structure": {"cell": {"a": 9.778}, "sites": [["Fr", "8c", 0.25, 0.25, 0.25], ["Tl", "4a", 0, 0, 0], ["Eu", "4b", 0.5, 0.5, 0.5], ["F", "24e", 0.2725, 0, 0]], "relaxed_in": "r²SCAN", "starting_structure": "a guess, made by putting other elements into another crystal's structure, with its cell estimated from like compounds, by learned potentials and a fit to DFT's volumes"}, "values": {"magnetic_order": "antiferromagnetic", "kind_of_order_is_decided_in_this_method": false, "net_moment_μB_per_formula_unit": 0.0, "site_moments_μB": {"Eu": [5.89, -5.89]}, "with_spin_orbit": {"sizes_of_spin_moments_μB": {"Eu": 5.86}}, "without_it_on_the_same_k_points": {"sizes_of_spin_moments_μB": {"Eu": 5.89}}, "list_of_orders_from_another_structure_or_filling": [{"order": "the ground state's order (spins opposed in 2/3 of the Eu–Eu pairs at 6.91 Å)", "energy_meV_per_magnetic_atom": -0.2}, {"order": "spins opposed in half of the Eu–Eu pairs at 6.91 Å", "energy_meV_per_magnetic_atom": -0.2}, {"order": "parallel spins", "energy_meV_per_magnetic_atom": 0}]}, "ground_state": {"method": "r²SCAN", "program": "dft", "energy_above_hull_meV_per_atom": 0}, "notes_on_the_results": {"notes": ["By their coarse meshes of k-points, the list's energies can be several meV off.", "The runs in the list of orders had another structure, spin state or filling of the orbitals than the ground state, so their energies don't measure the coupling of its spins.", "The lowest orders that were compared lie within 1 meV per magnetic atom of each other, so in this method the crystal would order only below about 10 K, if at all, unless other pairs of spins couple more strongly.", "Its Eu has a moment of about 6 μB, which marks it as trivalent, or nearly so. The real trivalent ion has no moment in its ground state, since its orbital moment, which is left out here, cancels its spin. r²SCAN also puts its one empty majority-spin 4f level at or just above the Fermi level, which closes any real gap or makes it far too narrow.", "The magnetic order is undecided, since the lowest states are too close to rank with confidence. One of them has a net moment of 6.0 μB per formula unit, and the values are for another. Spins are opposed in 2/3 of the Eu–Eu pairs at 6.91 Å and in none at 9.78 Å. The spins form alternating (100) layers, 4.9 Å apart. With its spins parallel, the net moment is 6.00 μB per formula unit, which counts the spin outside the spheres too.", "This is the lowest state found from 11 collinear starts. The list's distances and energies, per Eu, are from rougher runs with fewer k-points, on one structure close to the final one. With the two compared states relaxed and with the full k-points, this state lies 0.4 meV per Eu below parallel spins. In the rougher runs, an opposed order at −0.2 meV per Eu has a gap in r²SCAN that is 0.15 eV wider than parallel spins'.", "Parallel spins gain 300 meV per Eu on leaving the crystal's symmetry, under which the electrons share a degenerate level's orbitals equally. That comes from filling some of those orbitals rather than others, together with the distortion, and mostly from the filling if the atoms hardly move. The comparison of the orders allows for it.", "Spin–orbit coupling, which the search of orders leaves out, splits an f shell's levels by itself, so the real crystal may gain nothing by distorting.", "A distortion to a lower symmetry shifts atoms by up to 0.06 Å, which is averaged out in the structure that is given."]}}